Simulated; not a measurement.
{"formula": "Cs2NaAlAs2", "space_group": "Ibam", "property": "Bader charges", "method": {"name": "r²SCAN+rVV10, with Bader's analysis of the density", "program": "our DFT code", "known_error": "In our tests on over 100 crystals, our DFT code's and VASP's mean charges of an element differed by 0.01 e in the median, and by about 0.3 e at most, in perchlorates, where our DFT code's match a calculation with all the electrons."}, "notes": ["A Bader charge is not an oxidation state: in a salt it's usually smaller, and in an alloy it also counts how the atoms share the space.", "Our own script averages the atoms' charges, and gives any maximum of the density on a bond between two like atoms of a non-metal or metalloid to those atoms.", "The remaining notes are on the crystal's structure and ground state.", "The gap in r²SCAN+rVV10 is typically 20 to 30% too narrow, by our tests."], "structure": {"cell": {"a": 6.856, "b": 16.257, "c": 6.558}, "sites": [["Cs", "8j", 0.2264, 0.176, 0], ["Na", "4a", 0, 0, 0.25], ["Al", "4b", 0.5, 0, 0.25], ["As", "8j", 0.2002, 0.4161, 0]], "relaxed_in": "r²SCAN+rVV10", "starting_structure": "a calculated one, made by putting other elements into a structure from the Materials Project or the Crystallography Open Database and relaxing it with the learned potential PET-OMat"}, "values": {"mean_charges_e": {"Cs": 0.68, "Na": 0.79, "Al": 1.93, "As": -2.05}, "mean_basin_volumes_Å3": {"Cs": 38.9, "Na": 9.8, "Al": 8.2, "As": 43.4}}, "ground_state": {"method": "r²SCAN+rVV10", "program": "our DFT code", "energy_above_hull_meV_per_atom": 0, "magnetic_order": "none"}, "run_times": {"this_property": ["Our DFT code, r²SCAN+rVV10 single point with Bader charges (12 atoms, 120 k-points): 64 s on 4 vCPUs (Intel Xeon)."]}}